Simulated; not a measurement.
{"step": "acac* + CH3OH* → Hacac* + CH3O*", "abbreviations": {"Hacac": "acetylacetone (enol), C5H8O2", "acac": "acetylacetonate, C5H7O2"}, "face": "Co(0001)", "about": "Part of a network of reactions for the thermal atomic layer deposition of Co on itself. The slab was cut from the crystal at rev-vdW-DF2's lattice (a = 2.478, c = 4.003 Å), and is 6.0 Å thick, with its lowest 50% of atoms held. It's a magnet in rev-vdW-DF2, with up to 1.7 μB on an atom, and the learned potentials that proposed its structures take no spin. In rev-vdW-DF2's tests of this slab with Cl, CO and an adatom, a finer k-mesh than the energies' moved an energy of adsorption by up to 0.02 eV (1.2%), a wider cell (where the site was the same) by 0.01 eV (0.7%), and more held layers by 0.02 eV (0.9%), where the percentages are of those energies' mean size. r²SCAN+rVV10 makes the clean slab a stronger magnet than rev-vdW-DF2 does (1.80 μB an atom against 1.67), and can stand apart on it: counted from CH₄ and H₂, it puts a C atom 0.67 eV higher, against at most 0.13 on the pure metals without spin.", "method": "Plane-wave PAW DFT in our DFT code. rev-vdW-DF2 made the structures and vibrations, from starts that learned potentials proposed, and r²SCAN+rVV10, optB88-vdW and RPBE are single points on those structures. optB88-vdW is close kin to rev-vdW-DF2, so their agreement shows little, and RPBE has no dispersion, so it binds large fragments too weakly. A star marks what is adsorbed. Each fragment is alone in its cell on a clean face, where a film that grows is crowded and rough. Energies are electronic, with no zero-point energy unless they say so. The slab is Co64, with its lowest 32 atoms held, in a cell of 0.85 nm² by 22.5 Å, with a dipole correction. Its k-mesh is 2×2 shifted for structures and 3×3 shifted for energies, which are extrapolated from a Gaussian smearing of 0.2 eV. Each energy had a search for lower electronic states. rev-vdW-DF2's also tested for a magnet, and the other methods have spin only where it found one. Wavenumbers are with the slab held still, so by the reduced mass the stretch of a bond to one of its atoms is too low, by up to about half where that atom is much the lighter. Reactants and products are each at their lowest found, and apart, from runs that aren't among those timed here. Atoms count as bonded within 1.22 times the sum of their covalent radii plus 0.1 Å, and hollows of different stacking aren't told apart.", "search": "The learned potential PET-MAD began 18 scans and 40 guesses with the bonds half made, and refined the lowest, which it also tried at 24 other places. Another learned potential climbed from 32 copies of the lowest tops. DFT tried 4 of the lowest paths, and a lower one may exist. Moves between sites and conformers are taken to be faster than the step. One calculator jumped between all these structures, which is the likely cause of any warning on its trajectory's energy.", "known_errors": ["Against 15 barriers of small molecules on Ru, Rh, Ir and NiAl, derived from measurements (three are those of functionals that match molecular beams, one of them RPBE), the mean absolute error was 0.41 eV (46% of the mean size) in rev-vdW-DF2, 0.50 (55%) in r²SCAN+rVV10, 0.35 (39%) in optB88-vdW and 0.16 (18%) in RPBE. On average rev-vdW-DF2 put the 7 from the gas 0.56 eV (77%) too low, the 5 splittings on the surface 0.29 eV (31%) too low and the 3 recombinations 0.28 eV (22%) too high. In rev-vdW-DF2, 29 differences between them of over 0.2 eV (0.87 on average) were 58% off, and 86% had the right sign. So rev-vdW-DF2 missed our pass mark (0.2 eV and 25%, with differences under 50% off and 85% right in sign). RPBE met it. Trends between faces are barely tested. No measured case had a halogen, a precursor or a large ligand, or was on Mo or a silicide.", "A random 162 steps were searched again on PET-MAD alone, about three times as hard and from another seed. In rev-vdW-DF2 its top was over 0.1 eV lower (about 14% of a typical barrier) in 24, and that much higher in 11. Only 10 of the lower ones were converged saddles that lead to the products, and those were at most 0.5 eV lower.", "As a test of the program alone, VASP made r²SCAN+rVV10 single points on the same structures for 1099 steps of smaller fragments without spin. Its barriers differed from our DFT code's by a mean 0.004 eV (0.6% of their mean size), and by at most 0.03."], "outcome": "The top is a saddle that was converged on DFT's forces, with a negative curvature along its mode. DFT relaxations from its two sides gave the structures before and after it. Those could stop at 0.05 eV/Å, so either may be a shelf and no true minimum.", "top_above_the_reactants_eV": {"rev-vdW-DF2": 0.35, "r²SCAN+rVV10": 0.48, "optB88-vdW": 0.32, "RPBE": 0.65, "range": "0.33 eV, 73% of their mean size (0.16 eV without RPBE)"}, "reaction_energy_eV": {"rev-vdW-DF2": -0.11, "r²SCAN+rVV10": -0.07, "optB88-vdW": -0.1, "RPBE": 0.08, "range": "0.19 eV, of values near zero (0.04 eV without RPBE)", "signs": "differ, but only by RPBE's"}, "rates": {"about": "By transition-state theory, at kT/h over the highest in free energy of the top and the two sides, with no tunnelling, diffusion or count of equivalent paths. Where two fragments meet, a constant is per site, and is to be multiplied by both coverages. The adsorbate's atoms vibrate harmonically on a rigid slab, with imaginary modes and those under 50 cm⁻¹ raised to that, which understates the entropy of what is loosely bound.", "°C": [200, 300, 400], "forward": {"rev-vdW-DF2_zero_point_change_to_the_top_eV": -0.07, "rev-vdW-DF2_prefactor_over_the_top_at_300_°C_per_s": "7.7e+11", "log10_rate_constant_per_s": {"rev-vdW-DF2": [8.9, 9.4, 9.7], "r²SCAN+rVV10": [7.5, 8.3, 8.8], "optB88-vdW": [9.2, 9.6, 9.9], "RPBE": [5.7, 6.8, 7.5], "range": [3.5, 2.8, 2.4], "range_without_RPBE": [1.7, 1.3, 1.1]}}, "backward": {"rev-vdW-DF2_zero_point_change_to_the_top_eV": -0.07, "rev-vdW-DF2_prefactor_over_the_top_at_300_°C_per_s": "4.2e+12", "log10_rate_constant_per_s": {"rev-vdW-DF2": [8.4, 9.2, 9.7], "r²SCAN+rVV10": [7.5, 8.4, 9.0], "optB88-vdW": [8.9, 9.5, 10.0], "RPBE": [7.3, 8.2, 8.9], "range": [1.6, 1.3, 1.1], "range_without_RPBE": [1.4, 1.1, 1.0]}}}, "in_rev-vdW-DF2": {"apart": {"acac*": "C to 1 Co (×2); O to 2 Co (×2); C to 2 Co", "CH3OH*": "O to 1 Co", "Hacac*": "C to 1 Co (×2); O to 2 Co; C to 2 Co", "CH3O*": "O to 3 Co"}, "along_the_path": {"before": {"eV_against_the_top_on_the_structures_mesh": -0.27, "parting_O19–H20_Å": 1.02, "forming_O6–H20_Å": 1.53, "bonded": "C to 1 Co (×3); O to 1 Co (×2); O to 2 Co"}, "top": {"eV_against_the_top_on_the_structures_mesh": 0.0, "parting_O19–H20_Å": 1.37, "forming_O6–H20_Å": 1.09, "bonded": "C to 1 Co (×3); O to 1 Co (×2); O to 2 Co"}, "after": {"eV_against_the_top_on_the_structures_mesh": -0.04, "parting_O19–H20_Å": 1.62, "forming_O6–H20_Å": 1.02, "bonded": "C to 1 Co (×3); O to 1 Co; O to 2 Co (×2)"}}, "at_the_top": {"bonds_to_the_slab_Å": {"C5–Co(s)": [2.19], "O6–Co(s)": [2.12], "C7–Co(s)": [2.09], "C9–Co(s)": [1.99], "O14–Co(s)": [1.97, 2.02], "O19–Co(s)": [1.99]}, "own_bonds_Å": {"C1–C5": 1.51, "C5–O6": 1.39, "C5–C7": 1.41, "C7–C9": 1.48, "C9–C10": 1.51, "C9–O14": 1.39, "C15–O19": 1.44}, "bader_charge_e": -1.25, "bader_charges_e": {"C1": 0.02, "C5": 0.41, "O6": -1.11, "C7": -0.13, "C9": 0.4, "C10": 0.03, "O14": -1.03, "C15": 0.48, "O19": -1.1}, "work_function_eV": {"clean": 5.21, "with_it": 3.99}, "d_band_centre_of_the_bonded_atoms_when_clean_eV": -1.39, "moment_of_the_cell_μB": {"clean": 106.89, "with_it": 105.74}, "largest_move_of_a_slab_atom_Å": 0.17, "wavenumbers_cm-1": "105i 66 86 105 118 138 156 176 186 194 200 229 237 256 276 308 323 380 399 474 490 537 573 742 814 853 928 963 990 994 1008 1097 1122 1130 1133 1190 1206 1278 1336 1352 1377 1408 1412 1415 1419 1422 1427 1437 1516 1636 2890 2899 2903 2964 2972 2979 2992 2995 3022 3030", "structure_Å": "C1 0.00 0.00 2.98; H2 -0.04 -0.32 4.04; H3 -1.03 0.17 2.64; H4 0.55 0.95 2.93; C5 0.70 -1.07 2.18; O6 0.03 -2.28 2.10; C7 2.11 -1.08 2.08; H8 2.63 -0.20 2.47; C9 2.94 -2.29 1.92; C10 2.89 -3.38 2.96; H11 3.24 -2.98 3.93; H12 3.53 -4.23 2.68; H13 1.86 -3.75 3.09; O14 4.22 -1.92 1.53; C15 -3.10 -2.32 3.01; H16 -2.39 -2.39 3.86; H17 -3.88 -1.58 3.25; H18 -3.58 -3.30 2.88; O19 -2.39 -1.92 1.83; H20 -1.05 -2.10 2.08; Co(s) 1.42 -0.61 0.17; Co(s) 0.19 -2.80 0.05; Co(s) 2.64 -2.81 0.02; Co(s) 3.97 -0.57 0.04; Co(s) 5.14 -2.82 0.03; Co(s) -2.32 -2.80 0.05"}}, "run_times": ["a search for a fragment's poses with the learned potential PET-MAD (78 atoms): 1,031 s on 16 vCPUs (Intel Xeon).", "a search for a step's saddles with the learned potential PET-MAD (84 atoms): 2,584 s on 16 vCPUs (Intel Xeon).", "rev-vdW-DF2 search for a saddle and its ends in our DFT code, with the learned potential PET-MAD choosing the steps, 2 runs (84 atoms): 1,442 to 4,320 s each on 16 vCPUs (Intel Xeon).", "rev-vdW-DF2 relaxation of a slab in our DFT code (64 atoms): 82 s on 16 vCPUs (Intel Xeon).", "rev-vdW-DF2 single point on a slab in our DFT code, with a search for lower electronic states, 3 runs (64 to 84 atoms): 138 to 294 s each on 16 vCPUs (Intel Xeon).", "r²SCAN+rVV10 single point on a slab in our DFT code, with a search for lower electronic states, 2 runs (64 to 84 atoms): 241 to 655 s each on 16 vCPUs (AMD EPYC, Intel Xeon).", "optB88-vdW single point on a slab in our DFT code, with a search for lower electronic states, 2 runs (64 to 84 atoms): 277 to 278 s each on 16 vCPUs (AMD EPYC, Intel Xeon).", "RPBE single point on a slab in our DFT code, with a search for lower electronic states, 2 runs (64 to 84 atoms): 124 to 162 s each on 16 vCPUs (AMD EPYC).", "searches for saddles and their ends with a learned potential, and not DFT (84 atoms): 30 s on one shared H100.", "rev-vdW-DF2 force constants of an adsorbate by finite differences in our DFT code, 4 runs (84 atoms): 776 to 1,196 s each on 16 vCPUs (AMD EPYC, Intel Xeon)."]}